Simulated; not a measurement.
{"formula": "Ta5Mo2", "space_group": "C2/m", "property": "Bader charges", "method": {"name": "r²SCAN, with Bader's analysis of the density", "program": "our DFT code", "known_error": "In our tests on over 100 crystals, our DFT code's and VASP's mean charges of an element differed by 0.01 e in the median, and by about 0.3 e at most, in perchlorates, where our DFT code's match a calculation with all the electrons."}, "notes": ["Sites are numbered by element in the order of the structure's list, and are given only where an element's atoms differ by 0.05 e or more.", "A Bader charge is not an oxidation state: in a salt it's usually smaller, and in an alloy it also counts how the atoms share the space.", "Our own script averages the atoms' charges, and gives any maximum of the density on a bond between two like atoms of a non-metal or metalloid to those atoms.", "Electrons between the atoms, as in an electride, count as an atom's unless the density has a maximum there.", "The values leave out spin–orbit coupling."], "structure": {"cell": {"a": 10.327, "b": 3.24, "c": 7.311, "beta": 98.87}, "sites": [["Ta", "2a", 0, 0, 0], ["Ta", "4i", 0.1358, 0, 0.4326], ["Ta", "4i", 0.2756, 0, 0.8487], ["Mo", "4i", 0.4295, 0, 0.2822]], "relaxed_in": "r²SCAN", "starting_structure": "a calculated one from the Alexandria database"}, "values": {"mean_charges_e": {"Ta": 0.26, "Mo": -0.64}, "charges_of_unlike_sites_e": {"Ta1": 0.32, "Ta2": 0.32, "Ta3": 0.16}, "mean_basin_volumes_Å3": {"Ta": 16.9, "Mo": 18.1}}, "ground_state": {"method": "r²SCAN", "program": "our DFT code", "energy_above_hull_meV_per_atom": 0, "magnetic_order": "none"}, "run_times": {"this_property": ["Our DFT code, r²SCAN single point with Bader charges (7 atoms, 768 k-points): 15 s on 16 vCPUs (AMD EPYC)."]}}